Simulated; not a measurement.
{"material": "amorphous SiO₂/largely crystalline HfO₂ with an oxide layer of 50% La and 50% W, at 10.9×10¹⁴ cations/cm²", "family": "thinner and thicker dipole layers between amorphous silica and largely crystalline hafnia", "design": {"dopant": "W", "codopant": "La", "share": 50, "cations": 12}, "added_cations_1e14_per_cm2": {"La": 5.44, "W": 5.44}, "method": "Learned potentials made this structure. NEP89 quenched the two films, and PET-MAD relaxed them, and then, with every mass set to 25 u, melted the middle of the stack at 5000 K, held it at 3200 K for 4.5 ps, cooled it to 1400 K in 9 ps and then to 100 K, and relaxed it. r²SCAN at 500 eV (PAW, Γ point, dipole correction) then relaxed it for up to 12 steps, towards 0.12 eV/Å. Atoms tagged 0 stayed where the potentials put them, and those tagged 2 moved as one body. The undoped stacks' and crystalline oxides' values were calculated beforehand in the DFT code, with the same PAW files. A threshold shift is the vacuum step of a blank, which is the same stack with a layer of HfO₂, less this stack's. The blank's layer has as many cations as this one. What HSE06 adds to the blank is taken from a blank with eight. No cell was tested for whether bonds still join the silica to the hafnia.", "check_against_measurements": "At this dose the method failed its check. With La, Al and Y, mean shifts from the blank were 0.37 V off, where predicting no shift gives 0.29, though the three came out in the measured order. From the stack with no layer, which wasn't the check's zero, they were 0.20 V off. The measured values were interpolated or scaled from other doses, and the other elements and quantities are unchecked at this one. Measured with La alone, in other stacks: −55 mV for each 10¹⁴/cm² (Suarez-Segovia et al., IEEE Electron Device Letters), and −0.35 V from a cap of unknown dose (Sato et al., VLSI Symposium 2008). No measured shift was compared for W.", "limits": "There is no silicon channel, gate metal or fixed charge, and the layer was put at the interface by hand. The potentials have no explicit long-range electrostatics. PET-MAD's energies favour large dipoles more than r²SCAN's do, so it probably exaggerates differences between layers. The slab's free faces can set its gap. The melt's height is fixed by an assumed volume for each oxide, which the added thickness mostly repeats.", "note": "This is one small glass. Its step scatters from glass to glass by 0.6 to 1.2 V, depending on the layer, so only the mean of many is a prediction. A state's shares are as the DFT code divides it among the atoms, and another division would give other shares.", "zero_of_the_shifts": "The blank only adds HfO₂ to HfO₂, which should shift nothing, yet its vacuum step lies 0.41 ± 0.05 V from that of the stack with no layer, for an unknown cause. So the zero of these shifts is unsure by about that much, and those from the blank were mostly more negative than the measured ones.", "threshold_shift_of_all_cells_V": {"mean": -0.725, "standard_error": 0.071, "cells": 125, "mean_from_the_stack_with_no_layer": -0.318}, "r2SCAN": {"vacuum_step_hafnia_less_silica_eV": -0.856, "slab_gap_eV": 2.889, "highest_filled_state_shares": {"O": 0.96, "Si": 0.0, "Hf": 0.03, "W": 0.0, "La": 0.01}, "lowest_empty_state_shares": {"O": 0.39, "Si": 0.02, "Hf": 0.01, "W": 0.56, "La": 0.03}, "threshold_shift_V": -1.06, "largest_force_left_eV_per_angstrom": 0.119, "dopants": {"La": {"effective_coordination_number": 5.58, "oxygen_bond_angstrom": 2.442, "share_of_its_oxygens_on_Si": 0.3, "share_of_its_oxygens_on_Hf": 0.42}, "W": {"effective_coordination_number": 4.69, "oxygen_bond_angstrom": 1.841, "share_of_its_oxygens_on_Si": 0.4, "share_of_its_oxygens_on_Hf": 0.27}}, "Si_O_Si_bridges": 39, "oxygens_on_one_Si": 18, "O_O_bonds": 0}, "structure_from_the_learned_potentials": {"cell_angstrom": [10.5, 10.5, 32.0], "elements": "O Si Si Si O O O Si O O O Si Si O Si O Si Si Si O Si O O Si O O O Si Si O O O O O Si O O Si O O Si O O O O Si O O Si O O O O Si O Si O O O Si Si O O Si O O O O O O O O O O O O O O O Hf O O O Hf O O O Hf O O Hf O Hf O O O O Hf O O O Hf O O Hf O O Hf Hf Hf O O O Hf O Hf O O O O O Hf Hf Hf Hf O O O Hf Hf O O Hf O O O Hf Hf Hf O Hf O O O W O La La O O O W O O O O O O O O W O O La O O W W O O O O O La O O O La O O W O La", "tags": "001111000001101110010001101001100011101001111100110101001111100011011110122121111112121212212111211222211221211221212212121221111222122211212221111111111111111111111111111111111111111", "positions_angstrom": [[3.377, 3.662, 5.93], [4.443, 4.417, 6.914], [7.22, 6.628, 9.069], [10.287, 0.531, 15.215], [0.196, 7.541, 13.839], [4.632, 3.912, 16.575], [4.053, 10.207, 8.379], [3.452, 9.07, 7.376], [10.32, 10.194, 5.744], [0.429, 7.787, 7.027], [9.6, 4.135, 7.242], [5.948, 9.652, 12.167], [4.899, 0.31, 9.601], [0.727, 4.237, 5.286], [3.763, 9.738, 18.245], [4.266, 1.754, 9.841], [9.742, 7.673, 10.6], [1.226, 7.245, 8.375], [0.24, 4.218, 8.36], [2.84, 2.305, 17.546], [5.361, 7.169, 6.858], [0.87, 9.965, 8.199], [9.397, 2.346, 5.253], [9.833, 8.922, 13.382], [0.727, 1.393, 9.991], [4.699, 8.564, 6.472], [8.293, 1.959, 10.46], [9.644, 3.925, 5.655], [10.428, 0.563, 8.874], [9.861, 6.241, 11.466], [9.1, 10.303, 9.448], [4.219, 6.012, 6.791], [7.773, 5.666, 7.886], [6.551, 6.678, 5.866], [1.351, 2.319, 11.193], [5.093, 3.903, 10.957], [9.832, 3.985, 9.685], [0.819, 9.331, 6.698], [1.978, 6.106, 19.851], [2.749, 7.837, 8.214], [1.814, 3.294, 6.133], [8.424, 7.564, 9.66], [2.136, 1.44, 12.255], [8.4, 9.001, 14.005], [2.234, 9.301, 18.664], [3.462, 4.969, 16.116], [6.019, 4.172, 6.521], [0.948, 5.666, 8.472], [7.795, 0.451, 10.164], [6.482, 0.442, 9.209], [9.992, 1.498, 7.62], [9.811, 8.803, 11.755], [1.41, 1.772, 5.723], [3.951, 3.32, 9.926], [2.364, 9.515, 6.248], [7.235, 5.285, 6.376], [3.593, 8.058, 13.507], [2.405, 3.416, 10.51], [0.592, 7.824, 9.752], [9.089, 3.269, 10.941], [6.349, 4.794, 11.504], [4.112, 3.984, 8.439], [5.928, 7.349, 8.386], [10.37, 1.303, 6.039], [6.668, 5.839, 10.342], [10.437, 2.996, 11.862], [1.483, 3.366, 7.731], [7.353, 10.195, 11.523], [4.795, 9.973, 11.006], [7.844, 4.03, 11.768], [1.712, 5.238, 13.005], [8.346, 4.826, 5.26], [1.622, 0.932, 23.127], [3.456, 5.27, 24.93], [10.455, 0.019, 24.926], [1.134, 9.113, 21.921], [6.955, 7.797, 24.739], [3.793, 1.854, 15.015], [5.184, 1.319, 23.072], [3.643, 6.856, 22.251], [4.914, 8.631, 22.466], [9.032, 9.046, 22.573], [5.785, 3.754, 22.264], [10.456, 3.796, 26.315], [3.386, 2.224, 21.104], [8.704, 2.502, 26.687], [6.476, 6.556, 18.549], [1.706, 1.132, 25.209], [10.025, 7.415, 20.239], [5.205, 7.754, 26.695], [3.456, 3.794, 26.312], [7.214, 5.211, 16.049], [5.207, 1.131, 25.209], [5.256, 2.063, 18.492], [1.861, 3.87, 23.123], [9.836, 10.029, 16.383], [3.454, 2.543, 24.726], [10.357, 0.202, 22.268], [1.8, 6.765, 23.041], [1.709, 4.942, 26.746], [3.456, 0.016, 24.923], [8.706, 6.388, 25.226], [1.705, 2.502, 26.68], [8.681, 1.112, 23.16], [10.408, 5.454, 19.69], [8.706, 10.198, 26.743], [10.456, 5.272, 24.934], [7.073, 8.441, 22.559], [10.455, 9.051, 26.322], [5.796, 8.198, 19.686], [10.454, 2.244, 21.456], [5.206, 2.501, 26.681], [10.448, 2.547, 24.728], [9.331, 2.046, 19.662], [5.206, 4.941, 26.745], [10.445, 7.476, 22.277], [10.447, 7.798, 24.74], [8.703, 7.755, 26.701], [5.875, 7.792, 15.092], [6.954, 2.545, 24.727], [9.882, 3.45, 16.453], [8.705, 1.135, 25.212], [7.027, 2.176, 22.608], [5.208, 6.383, 25.223], [6.957, 3.794, 26.314], [8.331, 3.842, 22.785], [6.781, 9.603, 20.88], [8.488, 6.631, 23.107], [6.529, 0.666, 19.304], [3.456, 9.05, 26.318], [6.958, 5.27, 24.931], [1.707, 10.197, 26.74], [3.691, 3.313, 22.695], [5.205, 10.197, 26.741], [1.703, 7.755, 26.693], [8.708, 4.943, 26.747], [7.021, 5.343, 22.436], [10.472, 3.656, 22.807], [6.956, 9.049, 26.321], [7.45, 1.821, 20.696], [1.706, 6.384, 25.223], [6.957, 0.017, 24.926], [3.453, 7.795, 24.738], [1.144, 4.082, 18.562], [2.623, 7.213, 18.587], [0.352, 10.114, 13.913], [3.394, 10.383, 22.021], [7.987, 3.296, 14.935], [9.594, 4.842, 14.083], [6.292, 1.761, 15.992], [9.83, 0.102, 20.327], [0.962, 2.908, 17.059], [1.099, 7.325, 17.72], [3.71, 4.986, 21.488], [6.8, 6.971, 21.141], [8.137, 1.154, 18.271], [3.843, 7.576, 20.291], [6.69, 9.393, 18.284], [10.454, 5.366, 21.722], [9.273, 5.837, 17.978], [4.578, 2.001, 16.602], [5.509, 10.379, 13.534], [4.282, 8.191, 17.948], [3.495, 3.71, 19.384], [8.238, 7.908, 16.648], [2.033, 4.245, 15.978], [0.131, 5.865, 13.111], [7.743, 6.36, 17.289], [3.386, 5.834, 17.564], [8.926, 1.281, 14.743], [5.971, 8.025, 12.386], [4.022, 5.811, 14.879], [9.086, 3.997, 19.792], [7.258, 9.934, 15.715], [4.141, 0.08, 16.927], [0.336, 1.649, 18.254], [1.036, 1.493, 15.627], [3.065, 0.096, 13.7], [4.531, 10.178, 19.612], [5.901, 5.468, 12.919], [5.03, 7.063, 13.766], [5.348, 6.209, 23.195], [10.134, 9.275, 18.53]]}, "structure_after_r2SCAN": {"cell_angstrom": [10.5, 10.5, 32.0], "elements": "O Si Si Si O O O Si O O O Si Si O Si O Si Si Si O Si O O Si O O O Si Si O O O O O Si O O Si O O Si O O O O Si O O Si O O O O Si O Si O O O Si Si O O Si O O O O O O O O O O O O O O O Hf O O O Hf O O O Hf O O Hf O Hf O O O O Hf O O O Hf O O Hf O O Hf Hf Hf O O O Hf O Hf O O O O O Hf Hf Hf Hf O O O Hf Hf O O Hf O O O Hf Hf Hf O Hf O O O W O La La O O O W O O O O O O O O W O O La O O W W O O O O O La O O O La O O W O La", "tags": "001111000001101110010001101001100011101001111100110101001111100011011110122121111112121212212111211222211221211221212212121221111222122211212221111111111111111111111111111111111111111", "positions_angstrom": [[3.377, 3.662, 5.93], [4.443, 4.417, 6.914], [7.22, 6.625, 9.06], [10.369, 0.473, 15.059], [0.301, 7.467, 13.731], [4.7, 3.884, 16.474], [4.053, 10.207, 8.379], [3.452, 9.07, 7.376], [10.32, 10.194, 5.744], [0.429, 7.787, 7.027], [9.6, 4.135, 7.242], [5.971, 9.613, 12.131], [4.916, 0.305, 9.59], [0.727, 4.237, 5.286], [3.855, 9.675, 18.034], [4.29, 1.75, 9.826], [9.739, 7.638, 10.563], [1.226, 7.245, 8.375], [0.24, 4.218, 8.36], [2.934, 2.222, 17.38], [5.361, 7.169, 6.858], [0.87, 9.965, 8.199], [9.397, 2.346, 5.253], [9.897, 8.829, 13.315], [0.726, 1.398, 9.979], [4.699, 8.564, 6.472], [8.302, 1.941, 10.465], [9.644, 3.925, 5.655], [10.428, 0.563, 8.874], [9.889, 6.195, 11.388], [9.105, 10.297, 9.43], [4.219, 6.012, 6.791], [7.773, 5.666, 7.886], [6.551, 6.678, 5.866], [1.373, 2.311, 11.18], [5.113, 3.885, 10.945], [9.823, 3.966, 9.666], [0.819, 9.331, 6.698], [2.064, 6.048, 19.677], [2.749, 7.837, 8.214], [1.814, 3.294, 6.133], [8.42, 7.569, 9.63], [2.15, 1.42, 12.225], [8.468, 8.865, 13.946], [2.326, 9.246, 18.459], [3.512, 4.905, 15.975], [6.019, 4.172, 6.521], [0.948, 5.666, 8.472], [7.803, 0.438, 10.148], [6.495, 0.436, 9.185], [9.992, 1.498, 7.62], [9.813, 8.776, 11.694], [1.41, 1.772, 5.723], [3.964, 3.31, 9.921], [2.364, 9.515, 6.248], [7.235, 5.285, 6.376], [3.646, 8.084, 13.479], [2.417, 3.405, 10.487], [0.592, 7.831, 9.733], [9.104, 3.249, 10.926], [6.372, 4.771, 11.484], [4.112, 3.984, 8.439], [5.928, 7.349, 8.386], [10.37, 1.303, 6.039], [6.7, 5.798, 10.313], [10.46, 3.002, 11.838], [1.483, 3.366, 7.731], [7.372, 10.172, 11.498], [4.815, 9.958, 10.982], [7.862, 4.003, 11.764], [1.846, 5.209, 12.794], [8.346, 4.826, 5.26], [1.796, 0.82, 22.905], [3.637, 5.136, 24.705], [10.636, -0.115, 24.702], [1.288, 8.999, 21.674], [7.136, 7.664, 24.515], [3.923, 1.902, 14.846], [5.36, 1.194, 22.85], [3.805, 6.763, 22.06], [5.076, 8.527, 22.218], [9.198, 8.94, 22.381], [5.946, 3.661, 22.094], [10.637, 3.662, 26.091], [3.55, 2.154, 20.902], [8.885, 2.369, 26.462], [6.514, 6.465, 18.343], [1.886, 0.999, 24.985], [10.093, 7.308, 20.057], [5.385, 7.621, 26.47], [3.637, 3.661, 26.088], [7.286, 5.174, 15.798], [5.388, 0.998, 24.985], [5.38, 2.002, 18.316], [2.026, 3.768, 22.932], [9.911, 9.977, 16.221], [3.635, 2.41, 24.501], [10.517, 0.085, 22.053], [1.963, 6.65, 22.833], [1.89, 4.809, 26.522], [3.636, -0.117, 24.699], [8.886, 6.254, 25.002], [1.886, 2.368, 26.455], [8.853, 1.012, 22.936], [10.489, 5.368, 19.482], [8.887, 10.065, 26.519], [10.637, 5.138, 24.709], [7.246, 8.33, 22.349], [10.635, 8.918, 26.097], [5.891, 8.114, 19.516], [10.635, 2.142, 21.227], [5.386, 2.367, 26.457], [10.629, 2.414, 24.504], [9.449, 1.959, 19.477], [5.387, 4.808, 26.52], [10.608, 7.36, 22.07], [10.627, 7.665, 24.516], [8.884, 7.622, 26.477], [5.917, 7.745, 15.05], [7.135, 2.412, 24.502], [9.973, 3.317, 16.277], [8.886, 1.002, 24.987], [7.193, 2.077, 22.406], [5.388, 6.25, 24.998], [7.138, 3.661, 26.09], [8.499, 3.74, 22.582], [6.918, 9.526, 20.678], [8.648, 6.522, 22.878], [6.644, 0.578, 19.13], [3.636, 8.917, 26.094], [7.138, 5.137, 24.707], [1.888, 10.064, 26.516], [3.858, 3.217, 22.499], [5.385, 10.064, 26.516], [1.884, 7.622, 26.469], [8.888, 4.81, 26.523], [7.198, 5.235, 22.183], [10.64, 3.541, 22.591], [7.136, 8.916, 26.096], [7.573, 1.748, 20.486], [1.886, 6.251, 24.999], [7.137, -0.116, 24.702], [3.634, 7.662, 24.513], [1.235, 4.007, 18.379], [2.688, 7.174, 18.414], [0.424, 10.028, 13.786], [3.556, 10.289, 21.783], [8.095, 3.24, 14.74], [9.765, 4.773, 13.985], [6.405, 1.756, 15.828], [9.913, 0.012, 20.145], [1.064, 2.818, 16.893], [1.143, 7.249, 17.57], [3.873, 4.897, 21.297], [6.96, 6.885, 20.906], [8.256, 1.006, 18.088], [3.943, 7.504, 20.104], [6.757, 9.303, 18.097], [10.621, 5.254, 21.51], [9.288, 5.693, 17.802], [4.691, 1.974, 16.454], [5.558, 10.327, 13.507], [4.353, 8.126, 17.748], [3.594, 3.676, 19.211], [8.34, 7.854, 16.556], [2.095, 4.169, 15.803], [0.259, 5.8, 12.983], [7.792, 6.281, 17.091], [3.425, 5.795, 17.387], [9.018, 1.214, 14.556], [6.001, 7.988, 12.313], [4.034, 5.766, 14.741], [9.17, 3.908, 19.638], [7.342, 9.892, 15.625], [4.237, 0.034, 16.714], [0.449, 1.559, 18.084], [1.156, 1.396, 15.439], [3.091, 0.092, 13.706], [4.632, 10.115, 19.4], [5.944, 5.455, 12.882], [5.06, 7.048, 13.717], [5.545, 6.129, 22.967], [10.16, 9.182, 18.352]]}, "run_times": ["melt and quench of 2 cells with the learned potential PET-MAD, 64 runs (183 atoms): 2,870 to 6,989 s each on 4 vCPUs (AMD EPYC, Intel Xeon).", "r²SCAN relaxation, 127 runs (183 atoms): 169 to 1,057 s each on 16 vCPUs (AMD EPYC, Intel Xeon).", "HSE06 single point, 3 runs (183 atoms): 567 to 1,254 s each on 16 vCPUs (AMD EPYC, Intel Xeon)."]}